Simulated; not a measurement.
{"formula": "LiHF", "space_group": "Fmmm", "property": "relaxed structure and formation energy", "method": {"name": "r²SCAN+rVV10", "program": "dft", "known_error": "On layered crystals in our tests, it missed measured formation enthalpies by 0.08 eV per atom and volumes by 1.9% on average; but in 131 F-rich crystals, r²SCAN+rVV10, mostly without a U, made every volume smaller than the measured one, by 6% on average. Its competing phases and elements may have used any of our builds. Put on one zero, their energies agreed within 0.13 meV per atom in nine of ten, but about one magnetic run in fifty ended in another state."}, "notes": ["A learned potential took the relaxation's first steps, and DFT finished it. No distortion of lower symmetry was looked for, except any that an order of spins or orbitals brings, so the crystal may be unstable against one.", "The hull is built from a list of measured and predicted phases of these elements, in the same method. Most of those were relaxed by a learned potential and then loosely by DFT, which in a few left the potential's cell as it was.", "The formation energy leaves out zero-point energy, which matters with so much hydrogen.", "The formation energy is relative to bcc Li, H₂ molecules and F₂ molecules.", "The gap in r²SCAN+rVV10 is typically 20 to 30% too narrow, by our tests."], "values": {"formation_energy_eV_per_atom": -2.077, "energy_above_hull_meV_per_atom": 58, "cohesive_energy_eV_per_atom": 3.69, "band_gap_eV": 7.91, "gap_is_direct": false, "least_direct_gap_eV": 7.95, "density_g_per_cm3": 1.79, "volume_Å3_per_atom": 8.32, "magnetic_order": "none", "dimensions_of_bonding": 2, "is_polar": false, "nearest_neighbours_Å": {"H–H": 0.75, "Li–F": 1.93}, "neighbours": {"Li": "5 F (2 at 1.93, 2 at 1.94 and 1 at 2.00 Å) and 2 H at 2.39 Å", "H": "1 H at 0.75 Å and 2 Li at 2.39 Å", "F": "5 Li (2 at 1.93, 2 at 1.94 and 1 at 2.00 Å)"}, "shortest_distances_of_other_pairs_Å": {"Li–Li": 2.73}, "lowest_mixture_of_other_formulas": [{"formula": "LiF", "space_group": "Fm-3m", "share_of_atoms": 0.667, "formation_energy_eV_per_atom": -3.201, "structure_is_from": "the Materials Project"}, {"formula": "H2", "space_group": "I4/mmm", "share_of_atoms": 0.333, "formation_energy_eV_per_atom": -0.004, "structure_is_from": "the Materials Project"}], "energy_above_that_mixture_meV_per_atom": 58}, "structure": {"cell": {"a": 3.862, "b": 3.882, "c": 13.316}, "sites": [["Li", "8i", 0, 0, 0.1776], ["H", "8g", 0.0965, 0, 0], ["F", "8i", 0, 0, 0.3274]], "relaxed_in": "r²SCAN+rVV10", "before_relaxation": {"source": "a calculated one from the Alexandria database", "space_group": "C2/m", "cell": {"a": 3.95, "b": 3.966, "c": 7.396, "beta": 103.87}, "sites": [["Li", "4i", 0.1883, 0, 0.3617], ["H", "4i", 0.0921, 0, 0.9947], ["F", "4i", 0.3166, 0, 0.6486]]}}, "notes_on_the_results": {"notes": ["The crystal's relaxation began in space group C2/m with 6 atoms in the primitive cell, and ended within 0.03 Å of the higher symmetry of space group Fmmm.", "Through its 2 H and 5 F, Li shares edges with 9 Li, and corners with 4 Li.", "The strongest bonds, judged by their lengths, form layers and separate H₂ groups, and the shortest contact between those is H–H at 2.27 Å. That joins two of one kind of part, and not parts of different kinds.", "No other structure of this formula was found to lie lower.", "No moments survive from a start with parallel spins.", "The band gap is indirect, from a point near k = (0.38, 0.38, 0.87) to the zone-boundary point k = (0.5, 0.5, 0.5). The least direct gap lies at a point near k = (0.49, 0.49, 0.13). Here k is in the reciprocal axes of the conventional cell."]}, "run_times": {"relaxation_and_ground_state": ["The learned potential PET-MAD, first guess at the structure, which DFT may not use (6 atoms): 13 s on 4 vCPUs (AMD EPYC).", "r²SCAN+rVV10 single point (6 atoms, 180 k-points, spin-polarised): 7 s on 4 vCPUs (Intel Xeon).", "r²SCAN+rVV10 relaxation, 2 runs (6 atoms, 180 k-points): 6 s (2 steps) and 15 s (10 steps) on 4 vCPUs (Intel Xeon).", "r²SCAN+rVV10 relaxation (6 atoms, 800 k-points, 2 steps): 5 s on 16 vCPUs (Intel Xeon).", "r²SCAN+rVV10 single point with band energies, 3 runs (6 atoms, 180 k-points): from 5 s (bands at 62 k-points) to 9 s (bands at 339 k-points) on 4 vCPUs (Intel Xeon), summing to 19 s.", "Together these used 5.3 vCPU-minutes."]}}